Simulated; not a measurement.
{"formula": "AlN", "space_group": "F-43m", "property": "the optical frequencies, with the atoms that move in each", "method": {"name": "lattice dynamics at Γ, starting from the crystal as relaxed in revTPSS", "program": "VASP 6.6.1", "run_in": "revTPSS", "as_run": ["VASP calculated the vibrations at Γ from displacements in revTPSS, for the relaxed crystal."], "in_general": "The harmonic frequencies at the zone centre of the primitive cell are calculated in the ground state's own method and magnetic order, for a metal or an insulator. They leave out the longitudinal shift, anharmonicity and the rest of the zone, so they can't show that a crystal is stable. Against 15 or more crystals' measurements, r²SCAN's and HSE06's highest frequency was typically 2 or 3% off, more if soft. Our DFT code gives the force constants, or VASP the forces on displaced atoms, from which our own scripts take them. The scripts impose the crystal's symmetry and the acoustic sum rule, and find the modes."}, "notes": ["VASP calculated the vibrations at Γ from displacements in revTPSS, for the relaxed crystal."], "structure": {"cell": {"a": 4.384}, "sites": [["Al", "4a", 0, 0, 0], ["N", "4c", 0.25, 0.25, 0.25]], "relaxed_in": "revTPSS", "starting_structure": "a calculated one from the Materials Cloud three-dimensional crystals database, as copied in the data set Massive Atomic Diversity"}, "values": {"lowest_optical_vibration_at_Γ_in_cm⁻¹": 645, "highest_vibration_at_Γ_without_the_longitudinal_shift_in_cm⁻¹": 645}, "notes_on_the_results": {"notes": ["Optical vibrations at Γ in cm⁻¹: 645 (×3). Its kinetic energy is 66% N and 34% Al. In a polar crystal these are the transverse frequencies.", "Each element's frequency in cm⁻¹, if one of its atoms moved in every primitive cell, all in step, with the other atoms held, as a root mean square over sites and directions: Al 377 and N 524. That leaves out the forces between an atom and its own copies, the nearest 3.1 Å away, so an atom that moved alone could be far faster. The root mean square of all the frequencies at Γ, with the three acoustic ones as zero, is 456 cm⁻¹."]}, "run_times": {"this_calculation": ["VASP, revTPSS forces in one displaced cell for Γ phonons, 2 runs (2 atoms, 432 k-points): 17 to 18 s each on 16 vCPUs (AMD EPYC)."]}}